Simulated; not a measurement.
{"formula": "Li9Al4Sn5", "space_group": "P-3m1", "property": "optical response and colour of a metal", "method": {"name": "r²SCAN", "program": "dft", "known_error": "In our tests on 21 metals, its reflectance near 633 nm missed the measured one by 4 percentage points in the median, but by 19 to 28 in copper, TiN and AuAl₂, and in an earlier test by 38 in VN."}, "notes": ["The spectrum is that of independent particles, without local fields or spin–orbit coupling. The free electrons' damping isn't calculated, but taken as 0.1 eV. The transitions between bands are smeared by 0.1 eV, and their lifetimes, which would smooth peaks and dips, are left out.", "A reflectance is a flat surface's at normal incidence, and the colour is that of its mirror reflection in daylight. They and ε are means over polarisations. The film is free-standing and has that mean ε, and the sunlight is AM1.5G. The sphere is far smaller than the wavelength, and a value for a range is a mean over photon energy. The dip is the lowest clear local minimum from 390 to 750 nm, and its place is only rough.", "The lowest plasmon is taken as the first energy at which ε₁ rises through zero with an ε₂ under 2, or under 5 if that zero is sharp. The strongest peak of energy loss can lie far higher. Over 8 eV ε₁ often grazes zero, so the plasmon can be many eV wide, and another zero could have counted. Its energy hasn't been tested against measurement."], "values": {"unscreened_plasma_energy_of_free_electrons_eV": 3.49, "least_unscreened_plasma_energy_over_polarisations_eV": 3.36, "polarisation_of_plasmon_and_onset": "none, as they are those of the mean ε", "lowest_plasmon_eV": 13.1, "interband_onset_eV": null, "reflectance_percent": {"450 nm": 66, "550 nm": 59, "633 nm": 52, "650 nm": 52}, "permittivity_at_633_nm": {"ε1": 7.9, "ε2": 24}, "dip_in_reflectance": {"wavelength_nm": 720, "reflectance_percent": 50}, "interband_ε2": {"0.5 eV": 52, "0.75 eV": 39, "1 eV": 33, "1.25 eV": 27, "1.5 eV": 24, "2 eV": 24, "3 eV": 22, "5 eV": 3.9}, "colour_CIELAB": {"L*": 81, "a*": -3, "b*": -6, "C*": 7}, "sunlight_absorbed_by_an_opaque_piece_percent": 42, "daylight_through_a_10_nm_film_percent": 16, "width_of_hyperbolic_range_eV": 0.0, "absorption_of_a_small_sphere_in_water_um2_per_um3": {"400 to 700 nm": 8.7, "700 to 1350 nm": 5.0}, "mean_interband_ε2_from_800_to_2500_nm": 33}, "structure": {"cell": {"a": 4.646, "c": 18.578}, "sites": [["Li", "1a", 0, 0, 0], ["Li", "2c", 0, 0, 0.1627], ["Li", "2d", "1/3", "2/3", 0.2334], ["Li", "2d", "1/3", "2/3", 0.4112], ["Li", "2d", "1/3", "2/3", 0.5548], ["Al", "2c", 0, 0, 0.3421], ["Al", "2d", "1/3", "2/3", 0.0612], ["Sn", "1b", 0, 0, 0.5], ["Sn", "2d", "1/3", "2/3", 0.7142], ["Sn", "2d", "1/3", "2/3", 0.9067]], "relaxed_in": "r²SCAN", "starting_structure": "a calculated one from the Open Quantum Materials Database"}, "ground_state": {"method": "r²SCAN", "program": "dft", "energy_above_hull_meV_per_atom": 112, "magnetic_order": "none"}, "notes_on_the_results": {"notes": ["The free electrons' plasma energy is 3.49 eV (3.5 across c and 3.4 along c). The mean ε₁ first rises through zero at 0.86 eV, but with an ε₂ of 35 that is too damped to count as a plasmon. The lowest zero that is sharp, or has little loss, is the plasmon at 13.10 eV.", "Up to 8 eV, the mean ε₂ of the transitions between bands has a local peak of 31 at 2.4 eV. It is already over 1 at 0.3 eV, the lowest energy that is looked at, so no onset is given. A clear window, in which it stays under 1 just above the plasmon, is looked for only where the plasmon lies under 5 eV.", "At 633 nm, by axis, ε is 13 + 18i across c and −3.1 + 35i along c. Depending on the polarisation, it reflects 47% across c and 64% along c, a contrast of 17 points.", "The absorption of a small sphere of it in water has no strong, clear peak between 0.5 and 5 eV, but rises to 80 μm² per μm³ by 5 eV. The sphere's plasmon needs ε₁ near −3.5 and a small ε₂.", "From 1.46 eV to 2.69 eV, ε₁ is negative for one polarisation and positive for another, and that is the widest of several such stretches. But to count as hyperbolic it has to be larger in size than ε₂ in both, and no such range is 0.05 eV wide. Within that stretch it comes nearest at 2.31 eV, where ε is 15 + 32i across c and −13 + 29i along c."]}, "run_times": {"this_property": ["r²SCAN single point with independent-particle optics (18 atoms, 225 k-points, 100 empty bands): 5.1 min on 16 vCPUs (AMD EPYC)."]}}